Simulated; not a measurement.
{"material": "amorphous Zr₀.₇Ca₀.₃O₁.₇ on Si₃Ge", "family": "amorphous insulators on silicon, germanium and other cubic channels", "design": {"channel": "Si3Ge", "host": "Zr", "guest": "Ca", "share": 0.3, "nitrogen": 0}, "what": "one cell of amorphous Zr₀.₇Ca₀.₃O₁.₇", "formula": "Ca11Zr26O63", "method": "Quenched from the melt with the learned potential PET-MAD, which also gave the vibrations, and relaxed with its cell in r²SCAN (our DFT code). The gap with vibrations is from one snapshot, so its difference from the gap at rest is noisy. A gap is at Γ. It passes over one filled level for every 20 anions, and up to as many empty ones that are spread over fewer than ten atoms. The optical permittivity is from r²SCAN in VASP.", "check_against_measurements": {"summary": "This method failed its check, against internal photoemission from one group on 12 channels and photoemission from seven groups on silicon. Between channels, a change in the insulator's conduction edge over the channel's valence edge was 0.68 eV off (root mean square), where 0.5 was allowed and predicting no change gives 0.70. A change of insulator was 0.69 eV off for electrons, against 0.64, and 0.87 for holes, against 0.92. Without silica, both were about twice as far off as predicting no change. Against internal photoemission, the conduction edges of insulators other than silica lay 0.5 eV too low on silicon, on average, and 0.5 eV too high on germanium. Barriers for holes were 0.7 eV too high on average, and Al₂O₃'s and HfO₂'s on silicon 0.9 to 2.3 eV too high. Nine of the alloy channels weren't compared, SiGe among them. The channel's gap, which the barrier for electrons subtracts, is unchecked, as are the density, the permittivity and the bonds.", "properties": {}}, "caveats": ["By our own rule, a cell is partly crystallised if its cations' strongest Bragg peak is over half a perfect crystal's. Glassy ones have 0.15 to 0.4 of it, and some lie between.", "The hybrid's gaps of these glasses can miss those of real films by about 2 eV either way. Silica's is 9.9 eV against a measured 8.9 (Afanas'ev and Stesmans, 2000)."], "quench_ps": 13.8, "partly_crystallised": false, "density_g_cm3": 4.498, "optical_permittivity_zz": 3.898, "gap_ev": {"r2scan": 4.415, "hse06": 5.47, "dielectric_dependent_pbe0": 6.293, "dielectric_dependent_pbe0_with_vibrations": 5.713}, "cations": {"Ca": {"anions_around": 6.273, "median_bond_angstrom": 2.442}, "Zr": {"anions_around": 6.038, "median_bond_angstrom": 2.114}}, "largest_force_left_ev_angstrom": 0.044, "structure_from_learned_potential": {"lattice_angstrom": [[11.219, 0.0, 0.0], [0.0, 11.219, 0.0], [0.0, 0.0, 11.219]], "sites_fractional": [["O", 0.7316, 0.9035, 0.8165], ["Ca", 0.626, 0.3482, 0.4226], ["Zr", 0.6317, 0.7951, 0.6932], ["O", 0.7866, 0.1768, 0.8139], ["Ca", 0.5405, 0.06, 0.4842], ["O", 0.9345, 0.3196, 0.022], ["O", 0.6606, 0.685, 0.5292], ["Ca", 0.9914, 0.2371, 0.389], ["O", 0.3969, 0.4837, 0.8065], ["Zr", 0.7898, 0.6546, 0.3908], ["Zr", 0.9296, 0.1688, 0.9126], ["O", 0.6025, 0.7031, 0.0766], ["O", 0.9876, 0.7566, 0.8598], ["O", 0.5735, 0.933, 0.059], ["O", 0.2826, 0.3471, 0.0459], ["Zr", 0.573, 0.545, 0.1899], ["O", 0.5864, 0.6795, 0.8379], ["O", 0.5707, 0.1702, 0.1756], ["Zr", 0.2836, 0.7257, 0.2326], ["O", 0.5504, 0.2641, 0.9427], ["O", 0.16, 0.0269, 0.2116], ["Zr", 0.7504, 0.1313, 0.2181], ["O", 0.8241, 0.8254, 0.3434], ["O", 0.48, 0.4809, 0.0381], ["O", 0.4216, 0.6176, 0.2819], ["O", 0.6323, 0.9792, 0.288], ["O", 0.4504, 0.7644, 0.6184], ["O", 0.9259, 0.108, 0.5399], ["O", 0.2169, 0.512, 0.6031], ["Zr", 0.0812, 0.5409, 0.2227], ["Zr", 0.9848, 0.4579, 0.8942], ["Zr", 0.8473, 0.4356, 0.164], ["O", 0.9501, 0.3547, 0.5493], ["O", 0.2393, 0.727, 0.7204], ["O", 0.7124, 0.4903, 0.0694], ["O", 0.1862, 0.9025, 0.5674], ["Zr", 0.2256, 0.9553, 0.371], ["O", 0.9128, 0.624, 0.5138], ["Zr", 0.4664, 0.0205, 0.1953], ["O", 0.9692, 0.5437, 0.0583], ["O", 0.8063, 0.1022, 0.0524], ["O", 0.3789, 0.0432, 0.6099], ["O", 0.2467, 0.9154, 0.8613], ["Zr", 0.2186, 0.9849, 0.0388], ["Ca", 0.7883, 0.6699, 0.9544], ["O", 0.0517, 0.372, 0.239], ["Zr", 0.354, 0.5885, 0.6733], ["Zr", 0.0692, 0.0398, 0.6182], ["Ca", 0.1372, 0.2352, 0.122], ["O", 0.136, 0.8094, 0.3135], ["Zr", 0.3126, 0.5074, 0.9708], ["Zr", 0.0982, 0.3687, 0.6353], ["O", 0.1524, 0.5534, 0.8946], ["Zr", 0.6868, 0.8345, 0.1803], ["O", 0.8302, 0.8142, 0.0914], ["O", 0.3579, 0.8747, 0.144], ["Zr", 0.8372, 0.5377, 0.6562], ["Zr", 0.1614, 0.7405, 0.8948], ["O", 0.6235, 0.7099, 0.3005], ["O", 0.4455, 0.5522, 0.5177], ["O", 0.2279, 0.5893, 0.1239], ["O", 0.4473, 0.2701, 0.4872], ["Zr", 0.2965, 0.1879, 0.5147], ["Ca", 0.9846, 0.8926, 0.1944], ["O", 0.19, 0.3243, 0.4681], ["O", 0.3757, 0.0663, 0.352], ["Ca", 0.6065, 0.4456, 0.8736], ["O", 0.346, 0.6965, 0.9496], ["Zr", 0.3362, 0.8948, 0.6984], ["Ca", 0.7995, 0.239, 0.6278], ["O", 0.3664, 0.8207, 0.3846], ["Ca", 0.645, 0.0773, 0.9139], ["Zr", 0.8934, 0.8671, 0.7586], ["Zr", 0.4582, 0.2898, 0.0848], ["O", 0.0079, 0.5134, 0.7151], ["O", 0.3583, 0.1153, 0.0814], ["O", 0.7128, 0.4211, 0.6097], ["O", 0.9134, 0.5828, 0.2702], ["Ca", 0.3339, 0.4482, 0.3914], ["O", 0.814, 0.2885, 0.2628], ["O", 0.1428, 0.0934, 0.445], ["Zr", 0.498, 0.787, 0.952], ["O", 0.1868, 0.5937, 0.3556], ["O", 0.7073, 0.5004, 0.3098], ["O", 0.816, 0.4974, 0.8431], ["O", 0.7939, 0.7086, 0.7191], ["Ca", 0.1037, 0.6975, 0.5253], ["O", 0.7131, 0.1494, 0.4481], ["O", 0.0233, 0.3, 0.8075], ["O", 0.1389, 0.8223, 0.0582], ["O", 0.496, 0.388, 0.2473], ["Zr", 0.4976, 0.7025, 0.44], ["O", 0.9385, 0.8875, 0.5833], ["O", 0.6732, 0.9294, 0.567], ["Zr", 0.8151, 0.9812, 0.4609], ["O", 0.1736, 0.1899, 0.6579], ["O", 0.8886, 0.0469, 0.3003], ["O", 0.9883, 0.0229, 0.7823], ["O", 0.4926, 0.8976, 0.8043], ["O", 0.0847, 0.0929, 0.9959]]}, "structure_after_r2scan": {"lattice_angstrom": [[11.259, 0.072, 0.203], [0.072, 11.359, -0.066], [0.203, -0.066, 11.032]], "sites_fractional": [["O", 0.7293, 0.8994, 0.8196], ["Ca", 0.6073, 0.3725, 0.4452], ["Zr", 0.6352, 0.7904, 0.6895], ["O", 0.789, 0.1809, 0.816], ["Ca", 0.5417, 0.0594, 0.4824], ["O", 0.9403, 0.3226, 0.0231], ["O", 0.6584, 0.683, 0.5296], ["Ca", 0.9907, 0.2313, 0.3865], ["O", 0.4088, 0.4862, 0.8072], ["Zr", 0.7891, 0.6587, 0.3901], ["Zr", 0.9297, 0.1709, 0.9147], ["O", 0.6055, 0.7038, 0.0751], ["O", 0.9922, 0.7511, 0.8555], ["O", 0.5636, 0.9286, 0.0578], ["O", 0.2879, 0.3562, 0.0532], ["Zr", 0.5788, 0.543, 0.1885], ["O", 0.5933, 0.6742, 0.8339], ["O", 0.5714, 0.1708, 0.1687], ["Zr", 0.2824, 0.7223, 0.2426], ["O", 0.5528, 0.2651, 0.9366], ["O", 0.1465, 0.0364, 0.2084], ["Zr", 0.7468, 0.1366, 0.2283], ["O", 0.8199, 0.8286, 0.343], ["O", 0.4873, 0.4806, 0.0368], ["O", 0.4224, 0.6175, 0.2793], ["O", 0.6236, 0.9826, 0.2858], ["O", 0.4518, 0.7545, 0.6191], ["O", 0.9227, 0.1077, 0.5455], ["O", 0.2347, 0.4849, 0.6026], ["Zr", 0.0795, 0.5435, 0.2264], ["Zr", 0.9949, 0.4598, 0.8911], ["Zr", 0.8529, 0.4346, 0.1659], ["O", 0.943, 0.3597, 0.5511], ["O", 0.2396, 0.7186, 0.7151], ["O", 0.7206, 0.4899, 0.0698], ["O", 0.1828, 0.9021, 0.5773], ["Zr", 0.223, 0.9573, 0.3553], ["O", 0.9125, 0.6243, 0.5092], ["Zr", 0.4635, 0.0268, 0.1899], ["O", 0.9793, 0.5413, 0.0582], ["O", 0.8088, 0.105, 0.0559], ["O", 0.3778, 0.0377, 0.6084], ["O", 0.2481, 0.9103, 0.8584], ["Zr", 0.2149, 0.989, 0.0345], ["Ca", 0.7877, 0.6668, 0.9531], ["O", 0.0497, 0.3772, 0.2416], ["Zr", 0.3561, 0.5797, 0.6717], ["Zr", 0.0666, 0.0382, 0.622], ["Ca", 0.1397, 0.2427, 0.1164], ["O", 0.128, 0.8116, 0.3174], ["Zr", 0.3204, 0.5122, 0.9741], ["Zr", 0.0979, 0.3627, 0.6291], ["O", 0.1644, 0.5516, 0.8905], ["Zr", 0.6828, 0.8368, 0.1797], ["O", 0.8268, 0.8182, 0.086], ["O", 0.3365, 0.8894, 0.1709], ["Zr", 0.8471, 0.5313, 0.6541], ["Zr", 0.1627, 0.7386, 0.8953], ["O", 0.6245, 0.7108, 0.2995], ["O", 0.4549, 0.5433, 0.5113], ["O", 0.2232, 0.5978, 0.124], ["O", 0.4407, 0.2688, 0.4935], ["Zr", 0.2953, 0.1791, 0.5114], ["Ca", 0.9786, 0.8914, 0.1936], ["O", 0.184, 0.3113, 0.4567], ["O", 0.3729, 0.0681, 0.3541], ["Ca", 0.6155, 0.4412, 0.8584], ["O", 0.3489, 0.7002, 0.9568], ["Zr", 0.3351, 0.8881, 0.6912], ["Ca", 0.7938, 0.2414, 0.6273], ["O", 0.3577, 0.8122, 0.3963], ["Ca", 0.65, 0.0796, 0.9189], ["Zr", 0.8926, 0.8622, 0.7623], ["Zr", 0.4619, 0.2943, 0.084], ["O", 0.0193, 0.5151, 0.7087], ["O", 0.3559, 0.1194, 0.079], ["O", 0.7067, 0.4247, 0.6306], ["O", 0.9105, 0.5887, 0.2645], ["Ca", 0.3251, 0.4446, 0.3977], ["O", 0.8193, 0.2884, 0.2628], ["O", 0.1381, 0.0849, 0.4455], ["Zr", 0.5025, 0.7833, 0.9465], ["O", 0.1848, 0.5969, 0.3608], ["O", 0.7072, 0.5025, 0.316], ["O", 0.8272, 0.498, 0.8426], ["O", 0.8006, 0.7062, 0.716], ["Ca", 0.0949, 0.7157, 0.5257], ["O", 0.7118, 0.1495, 0.4471], ["O", 0.0247, 0.3015, 0.803], ["O", 0.1305, 0.8328, 0.0528], ["O", 0.4997, 0.3902, 0.2498], ["Zr", 0.4954, 0.6997, 0.4388], ["O", 0.9395, 0.8862, 0.5822], ["O", 0.6718, 0.9286, 0.5652], ["Zr", 0.8175, 0.9814, 0.4648], ["O", 0.17, 0.1858, 0.6562], ["O", 0.8843, 0.0464, 0.3004], ["O", 0.9815, 0.0186, 0.7888], ["O", 0.4931, 0.8888, 0.7988], ["O", 0.0927, 0.1031, 0.986]]}, "run_times": ["r²SCAN and HSE06 on the channel's crystal in our DFT code (8 atoms): 120 s on 16 vCPUs (Intel Xeon).", "melt, quench and vibrations of the glass with PET-MAD, 6 runs (100 atoms): 851 to 1,569 s each on 4 vCPUs (AMD EPYC, Intel Xeon).", "r²SCAN relaxation of the glass in our DFT code, 6 runs (100 atoms): 178 to 319 s each on 16 vCPUs (Intel Xeon).", "levels of the glass in our DFT code, once with HSE06 and twice with dielectric-dependent PBE0, 6 runs (100 atoms): 159 to 782 s each on 16 vCPUs (AMD EPYC, Intel Xeon).", "melt and quench of the insulator on the channel with PET-MAD, 10 runs (220 atoms): 408 to 1,580 s each on 16 vCPUs (AMD EPYC, Intel Xeon).", "r²SCAN relaxation of the stack in our DFT code, 10 runs (220 atoms): 159 to 404 s each on 16 vCPUs (AMD EPYC, Intel Xeon)."]}